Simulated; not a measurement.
{"formula": "Cu3PO4", "space_group": "P-3m1", "property": "spin–orbit splittings at the band edges", "method": {"name": "r²SCAN with spin–orbit coupling", "program": "dft", "known_error": "In our tests on 11 semiconductors with no atom heavier than tellurium, r²SCAN's split-off energies were typically 5% under the measured ones (in Carrier and Wei, arXiv:cond-mat/0403409), while its gaps are usually too narrow, and its spin splittings have had only one test against measurement (Sakano et al., arXiv:1205.3005)."}, "notes": ["The bands, and so the gap, were made self-consistent with spin–orbit coupling, with no atom moved.", "The crystal has an inversion, which with time reversal keeps every level twofold, so no band's spins are split.", "The remaining notes are on the crystal's structure and ground state.", "r²SCAN binds monovalent Cu in oxides too weakly against divalent Cu and the metal, by about 0.1 eV for each Cu atom in our test against measurement. So it makes Cu₂O unstable against CuO and Cu, though the real one is stable.", "r²SCAN puts Cu's and Ag's filled d levels too high, so such a compound's gap is typically 0.8 to 1.5 eV too narrow, and can close."], "values": {"r²SCAN_gap_without_the_coupling_eV": 0.73, "r²SCAN_gap_with_the_coupling_eV": 0.72, "valence_top_at": "M", "conduction_bottom_at": "Γ", "valence_spin_splitting_meV": 0, "valence_spin_splitting_coefficient_α_eV_Å": 0, "conduction_spin_splitting_meV": 0, "conduction_spin_splitting_coefficient_α_eV_Å": 0}, "structure": {"cell": {"a": 6.308, "c": 5.272}, "sites": [["Cu", "6i", 0.1332, 0.8668, 0.2343], ["P", "2d", "1/3", "2/3", 0.8077], ["O", "2d", "1/3", "2/3", 0.0991], ["O", "6i", 0.2018, 0.7982, 0.6999]], "relaxed_in": "r²SCAN", "starting_structure": "a calculated one from the Open Quantum Materials Database"}, "ground_state": {"method": "r²SCAN", "program": "dft", "energy_above_hull_meV_per_atom": 98, "magnetic_order": "none"}, "notes_on_the_results": {"notes": ["Without the coupling, neither edge is a threefold level that lies clear of the other bands, so no split-off energy is given."]}, "run_times": {"this_property": ["r²SCAN+SOC single point with band energies (16 atoms, 5×5×5 k-mesh, with a search for the band edges): 2.6 min on 16 vCPUs (AMD EPYC)."]}}